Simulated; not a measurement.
{"formula": "Sc6TeO12", "space_group": "R-3", "property": "point defect", "of": {"defect": "Sb on Te's site"}, "method": {"name": "r²SCAN supercell at one k-point, searched from several starting structures in PBEsol, corrected for its size, and set against HSE06's band edges", "program": "VASP 6.6.1, with our DFT code for the band edges and the permittivity, and pydefect 0.10.1 for the correction", "known_error": "Twenty-four acceptors' levels were 0.26 eV from measured ones on average, and mostly too deep; formation energies were 0.5 eV off for Schottky and Frenkel pairs, nearly all in halides, and a like calculation of neutral oxygen vacancies was 0.8 eV off."}, "notes": ["Charges from +1 to −1 were calculated, in a supercell of 114 atoms whose images lie 11.1 Å apart. There, at one mean-value k-point, away from Γ, VASP relaxed ten defect structures with PBEsol, and then, with r²SCAN, the best at each charge that the defect held. A relaxation stops, often at its first step in the second functional, once it is predicted to gain under 4 meV more in the first or 8 meV in the second, and that gain is counted. One that runs out of steps may have up to 50 meV left. The size correction (after Kumagai and Oba) uses a static permittivity of 17.1 to 18.2 by axis.", "The remaining notes are on the crystal's structure and ground state.", "The gap in r²SCAN is typically 20 to 30% too narrow, by our tests."], "caution": "Some of these results are doubtful; see the notes after them.", "values": {"host_band_gap_eV": 5.4, "stable_charges": [-1], "further_charges_may_be_stable": true, "transition_levels": [], "formation_energy_with_fermi_level_at_valence_band_top_eV": {"-1": 2.44}, "formation_energy_with_fermi_level_in_mid_gap_eV": -0.27, "growth_for_these_energies": {"favours_the_defect": "most", "chemical_potentials_from_elements_at_0_K_eV": {"Sb": -3.04, "Te": -2.11}, "in_equilibrium_with": ["O₂ gas at 1000 K and 1 bar", "solid Sc₂O₃ from the Materials Project", "solid Sc₁₁Sb₃O₂₄ (structure by analogy)"]}}, "structure": {"cell": {"a": 9.253, "c": 8.734}, "sites": [["Sc", "18f", 0.0342, 0.2491, 0.64], ["Te", "3a", 0, 0, 0], ["O", "18f", 0.0252, 0.2182, 0.3959], ["O", "18f", 0.0286, 0.1881, 0.8821]], "relaxed_in": "r²SCAN", "starting_structure": "a calculated one from the Materials Cloud three-dimensional crystals database, as copied in the data set Massive Atomic Diversity"}, "ground_state": {"method": "r²SCAN", "program": "our DFT code", "energy_above_hull_meV_per_atom": 0, "magnetic_order": "none"}, "notes_on_the_results": {"notes": ["Aligned by the mean electrostatic potential, HSE06's valence-band top lies 0.71 eV below r²SCAN's, and its conduction-band bottom 0.44 eV above r²SCAN's, whose gap is 4.26 eV with the supercell's settings. These values leave out spin–orbit coupling, which hardly changes the ground state's gap. Unless it is said below, a deep level stays put while those edges move, so its depth changes by that edge's shift.", "It isn't known whether the defect can turn positive.", "At a charge of −1, it has 6 O at 1.98 Å, where Te had 6 O at 1.92 Å. At a charge of 0 the defect has the localised hole. 69% of its orbital is on one O, with 7% on another O nearby. The first O's bond to Sb, of 1.98 Å, lengthens by 0.05 Å, and its 3 bonds to Sc, of 2.14 to 2.56 Å, lengthen by between 0.07 and 0.34 Å. The O moves 0.22 Å relative to those neighbours.", "At a charge of +1 it or the atoms near it can rearrange, but the best such structure that was found misses being stable by 0.18 eV where it comes nearest: it has 6 O at 1.90 to 2.10 Å, where Te had 6 O at 1.92 Å, and lies 0.3 Å off the site, and one O atom has moved 1.1 Å off its site, and two O have formed a bond of 1.55 Å.", "The following capture's numbers are only for information, and aren't settled, since the energy of one of its two charges isn't. At a charge of 0 the defect can capture an electron from the conduction-band bottom, which frees 4.59 eV. The atoms then move, by 2.4 amu^½ Å in mass-weighted distance, and give 1.08 eV to phonons, so the emission peaks at 3.51 eV. Of that relaxation, 0.31 eV is the correction for the cell's size, mostly for the ions' polarisation beyond it. The motion and its forces are only those within the cell. By the forces that set off that motion, the phonons' mean energy is 58 meV, and so the Huang–Rhys factor is 18. That makes the band 0.59 eV wide at half its height in the cold, and 0.66 eV at 300 K. The two states' parabolas cross 2.9 eV up, which is the classical barrier to capture without light. Any error in HSE06's gap passes into these energies.", "A hole traps itself beside it by 0.82 eV, and in the perfect crystal by 0.67 eV, so the defect hardly binds it, and the energy and levels at a charge of 0 aren't counted.", "These numbers aren't settled, and are only for information. With the Fermi level at the valence-band top, the formation energy came out at 1.80 eV at a charge of +1 and 1.62 eV at 0. A localised carrier's energy is from an orbital of the distorted cell without it, and moves with its band edge from r²SCAN to HSE06. Counted from the valence-band top, the runs put the level (0/−1) at 0.82 eV.", "O₂ is taken as no richer than at 1000 K and 1 bar, and all else is at 0 K. With the Fermi level less than 2.97 eV below the conduction-band bottom its energy is below zero, so it would form until it had pushed the Fermi level back.", "Only the nearest neighbours are listed, so longer bonds may be left out. HSE06 often makes so wide a gap too narrow, by a few tenths of an eV or, in the widest, by over 2 eV, so levels may lie further from one edge or both than is given, and one just inside the true gap may be missed. The edges' error also passes into the formation energies of charged states, and of those with a shallow or localised carrier."]}, "run_times": {"this_property": ["Our DFT code, HSE06 single point with band energies (19 atoms, 3×3×3 k-mesh, bands at 5 k-points): 76 s on 16 vCPUs (AMD EPYC).", "Our DFT code, r²SCAN single point with band energies (19 atoms, 100 k-points, bands at 4 k-points): 11 s on 4 vCPUs (AMD EPYC).", "Our DFT code, r²SCAN DFPT Γ-point phonons, permittivity and Born charges with their ground state (19 atoms, 54 k-points, further k-points of its own for the field's response): 33 s on 16 vCPUs (AMD EPYC).", "pydefect, finite-size charge corrections, 13 runs: 2 to 4 s each on 4 vCPUs, summing to 37 s.", "Its runs, timed or not, include those on the perfect crystal, and any on an element, but not those behind its hull of competing phases."]}}